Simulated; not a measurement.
{"formula": "LaFe4Si", "space_group": "Cmmm", "property": "magnetic moments under pressure", "method": {"name": "r²SCAN, from cells of slightly less and more volume with the shape and atoms relaxed, at 0 K", "program": "dft", "known_error": "In our tests of r²SCAN on three strongly magnetic metals, the net moment's fall with pressure was within 12% of the measured one in two of them, but three times too small in YFe₂, and in 29 crystals whose d ln m/d ln V was 1 or more, another meta-GGA found no magnetic order in half, and typically differed by a factor of two in the rest."}, "notes": ["The remaining notes are on the crystal's structure and ground state.", "r²SCAN puts the magnetic metals Cr, Fe and Co too low in energy beside many of their compounds, so one that has been made can seem unstable, most of all where that element is among its competing phases.", "r²SCAN can give a metal moments that are too large, or that the real one lacks, and can choose the wrong order."], "values": {"log_moment_slope_with_log_volume": 0.76, "hydrostatic_bulk_modulus_GPa": 108}, "structure": {"cell": {"a": 5.167, "b": 8.967, "c": 4.027}, "sites": [["La", "2a", 0, 0, 0], ["Fe", "4f", 0.25, 0.25, 0.5], ["Fe", "4i", 0, 0.3292, 0], ["Si", "2c", 0.5, 0, 0.5]], "relaxed_in": "r²SCAN", "starting_structure": "a guess, made by putting other elements into another crystal's structure, and relaxing or resizing it with learned potentials"}, "ground_state": {"method": "r²SCAN", "program": "dft", "energy_above_hull_meV_per_atom": 144, "magnetic_order": "antiferromagnetic"}, "notes_on_the_results": {"notes": ["With 2% less and more volume (steps of 0.02 in ln V), and the shape and atoms relaxed, in the same magnetic order, the pressure changes by +2.26 and −2.07 GPa, which is a bulk modulus of 108 GPa. Each 1% of volume changes a by 0.35%, b by 0.44% and c by 0.21%.", "The integral of the spin density's size, which is 1.97 μB per atom, changes by −1.54% when squeezed and by +1.51% when stretched, so d ln m/d ln V is 0.76."]}, "run_times": {"this_property": ["r²SCAN relaxation in a fixed cell, 8 runs (12 atoms, 448 k-points, spin-polarised): from 20 s (1 step) to 46 s (3 steps) on 16 vCPUs, summing to 3.8 min."]}}